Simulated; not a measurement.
{"formula": "Bi2CuVO7", "space_group": "P-1", "property": "band gap under pressure", "method": {"name": "r²SCAN, from cells of slightly less and more volume with the shape and atoms relaxed, at 0 K", "program": "dft", "known_error": "In our tests of r²SCAN on nine mostly stiff crystals without moments, the gap's dE/d ln V was on average 1.0 eV from the measured one and its dE/dP 7 meV per GPa, though a soft crystal's error per GPa can be many times that."}, "notes": ["The slopes leave out spin–orbit coupling, which can change them.", "The remaining notes are on the crystal's structure and ground state.", "r²SCAN binds monovalent Cu in oxides too weakly against divalent Cu and the metal, by about 0.1 eV for each Cu atom in our test against measurement. So it makes Cu₂O unstable against CuO and Cu, though the real one is stable.", "r²SCAN puts Cu's and Ag's filled d levels too high, so such a compound's gap is typically 0.8 to 1.5 eV too narrow, and can close."], "caution": "Some of these results are doubtful; see the notes after them.", "values": {"gap_slope_with_pressure_meV_per_GPa": -0.6, "gap_slope_with_log_volume_eV": 0.04, "least_direct_gap_slope_with_log_volume_eV": 0.55, "hydrostatic_bulk_modulus_GPa": 64.6}, "structure": {"cell": {"a": 5.992, "b": 7.162, "c": 7.711, "alpha": 90.22, "beta": 107.29, "gamma": 107.52}, "sites": [["Bi", "2i", 0.4613, 0.1155, 0.7729], ["Bi", "2i", 0.4738, 0.3715, 0.2069], ["Cu", "1a", 0, 0, 0], ["Cu", "1c", 0, 0.5, 0], ["V", "2i", 0.1124, 0.7692, 0.4233], ["O", "2i", 0.0569, 0.2648, 0.064], ["O", "2i", 0.2083, 0.3084, 0.6813], ["O", "2i", 0.2091, 0.7884, 0.66], ["O", "2i", 0.2395, 0.9955, 0.3687], ["O", "2i", 0.2513, 0.6243, 0.3517], ["O", "2i", 0.3263, 0.0697, 0.022], ["O", "2i", 0.3364, 0.5957, 0.0167]], "relaxed_in": "r²SCAN", "starting_structure": "a calculated one from the Alexandria database"}, "ground_state": {"method": "r²SCAN", "program": "dft", "energy_above_hull_meV_per_atom": 53, "band_gap_eV": 0.14, "band_gap_with_spin_orbit_eV": 0.1, "magnetic_order": "none"}, "notes_on_the_results": {"notes": ["With 1% less and more volume (steps of 0.01 in ln V), and the shape and atoms relaxed, the pressure changes by +0.67 and −0.62 GPa, which is a bulk modulus of 64.6 GPa. Each 1% of volume changes a by 0.14%, b by 0.18% and c by 0.76%, and the angles too.", "The r²SCAN gap changes by −1 meV when squeezed and by 0 meV when stretched, so dE/d ln V is 0.04 eV and dE/dP is −0.6 meV per GPa.", "The least direct gap changes by −6 meV when squeezed and by +5 meV when stretched, so its dE/d ln V is 0.55 eV and its dE/dP is −8.5 meV per GPa.", "A slope of under 1 eV in the volume is within the method's error, so even its sign is unsure."]}, "run_times": {"this_property": ["r²SCAN relaxation in a fixed cell, 9 runs (22 atoms, 144 k-points): from 31 s (1 step) to 76 s (7 steps) on 16 vCPUs (AMD EPYC), summing to 9.1 min.", "r²SCAN single point with band energies, 3 runs (22 atoms, bands at 254 k-points): from 31 s (80 k-points) to 40 s (90 k-points) on 16 vCPUs (AMD EPYC), summing to 1.8 min.", "Together these used 2.9 vCPU-hours."]}}